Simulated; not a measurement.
{"formula": "W2CrFe3", "space_group": "R-3m", "property": "plasma frequency and Fermi velocity", "method": {"name": "r²SCAN", "program": "The DFT code and BoltzTraP2 26.3.1", "known_error": "In our tests on 28 metals, its plasma frequencies missed the measured ones by 13% in the median and were mostly too high, most of all in the magnets Fe and FeSn, at 1.7 and 2.6 times the measured."}, "notes": ["BoltzTraP2 interpolated the bands from 1030 irreducible k-points. The sums over the Fermi surface are at 300 K, without spin–orbit coupling. The plasma frequency is Drude's, unscreened. All electrons are taken to have one mean free path λ, which isn't calculated. Correlations that make electrons heavier are left out.", "These are the figures of the magnetic order that is given, and can change much with that order.", "The remaining notes are on the crystal's structure and ground state.", "r²SCAN puts the magnetic metals Cr, Fe and Co too low in energy beside many of their compounds, so one that has been made can seem unstable, most of all where that element is among its competing phases.", "r²SCAN can give a metal moments that are too large, or that the real one lacks, and can choose the wrong order."], "values": {"plasma_frequency_eV": 2.39, "rms_fermi_velocity_1e5_m_per_s": 1.41, "resistivity_times_mean_free_path_1e-16_ohm_m2": 13.3, "lowest_plasma_frequency_eV": 2.23, "highest_plasma_frequency_eV": 2.46, "resistivity_times_mean_free_path_along_best_axis_1e-16_ohm_m2": 12.7, "resistivity_times_mean_free_path_along_worst_axis_1e-16_ohm_m2": 14.7}, "structure": {"cell": {"a": 4.75, "c": 11.647}, "sites": [["W", "6c", 0, 0, 0.3731], ["Cr", "3a", 0, 0, 0], ["Fe", "9d", 0.5, 0, 0.5]], "relaxed_in": "r²SCAN", "starting_structure": "a calculated one from the Alexandria database"}, "ground_state": {"method": "r²SCAN", "program": "dft", "energy_above_hull_meV_per_atom": 196, "magnetic_order": "antiferromagnetic"}, "notes_on_the_results": {"notes": ["The plasma frequency is 2.46 eV in the ab plane and 2.23 along c, with a root mean square of 2.39. On their own k-mesh, these sums have 1.39 states per eV and atom at the Fermi level.", "The resistivity times λ is 12.7 × 10⁻¹⁶ Ω m² in the ab plane and 14.7 along c, with a harmonic mean of 13.3."]}, "run_times": {"this_property": ["r²SCAN single point with band energies, 9 runs (12 atoms, 784 k-points, spin-polarised): from 25 s (bands at 58 k-points) to 50 s (bands at 320 k-points) on 16 vCPUs (AMD EPYC), summing to 6.2 min.", "BoltzTraP2, band interpolation and Boltzmann transport, 4 runs (12 atoms, 24 bands): from 7 s (58 irreducible k-points) to 19 s (1,030 irreducible k-points) on 4 vCPUs (AMD EPYC), summing to 46 s.", "Together these used 1.7 vCPU-hours."]}}